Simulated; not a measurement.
{"formula": "YbS", "space_group": "Fm-3m", "property": "the optical frequencies, with the atoms that move in each", "method": {"name": "lattice dynamics at Γ, starting from the crystal as relaxed in vdW-DF3-opt2", "program": "VASP 6.6.1", "run_in": "vdW-DF3-opt2", "as_run": ["VASP calculated the vibrations at Γ from displacements in vdW-DF3-opt2, for the relaxed crystal."], "in_general": "The harmonic frequencies at the zone centre of the primitive cell are calculated in the ground state's own method and magnetic order, for a metal or an insulator. They leave out the longitudinal shift, anharmonicity and the rest of the zone, so they can't show that a crystal is stable. Against 15 or more crystals' measurements, r²SCAN's and HSE06's highest frequency was typically 2 or 3% off, more if soft. Our DFT code gives the force constants, or VASP the forces on displaced atoms, from which our own scripts take them. The scripts impose the crystal's symmetry and the acoustic sum rule, and find the modes."}, "notes": ["VASP calculated the vibrations at Γ from displacements in vdW-DF3-opt2, for the relaxed crystal."], "values": {"lowest_optical_vibration_at_Γ_in_cm⁻¹": 233, "highest_vibration_at_Γ_without_the_longitudinal_shift_in_cm⁻¹": 233}, "structure": {"cell": {"a": 5.515}, "sites": [["Yb", "4a", 0, 0, 0], ["S", "4b", 0.5, 0.5, 0.5]], "relaxed_in": "vdW-DF3-opt2", "starting_structure": "a measured one from the Crystallography Open Database"}, "notes_on_the_results": {"notes": ["Optical vibrations at Γ in cm⁻¹: 233 (×3). Its kinetic energy is 84% S and 16% Yb.", "Each element's frequency in cm⁻¹, if one of its atoms moved in every primitive cell, all in step, with the other atoms held, as a root mean square over sites and directions: Yb 92 and S 214. That leaves out the forces between an atom and its own copies, the nearest 3.9 Å away, so an atom that moved alone could be far faster. The root mean square of all the frequencies at Γ, with the three acoustic ones as zero, is 165 cm⁻¹."]}, "run_times": {"this_calculation": ["VASP, vdW-DF3-opt2 forces in one displaced cell for Γ phonons, 2 runs (2 atoms, 17×17×17 k-mesh): 90 to 94 s each on 16 vCPUs."]}}